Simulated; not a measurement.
{"title": "On LiF(100), one Li atom takes 1 CH₃CN", "sort": "ligand addition", "process": "A model of a step in thermal atomic layer etching. Materials and reagents are varied systematically, so this pair needn't be a known or workable etch.", "surface": "LiF(100). The reacting atom is one of the top Li atoms, chosen for its low coordination. It starts with 5 F as neighbours, of which no F is terminal.", "notation": "Each energy is that of its equation's right side less the left, so it's negative where energy is released. What isn't in square brackets is a gas.", "series": [{"series": "On fluorides and fluorinated surfaces, a metal atom takes 1 CH₃CN", "what_changes": "the surface", "here": "LiF(100)"}, {"series": "On LiF(100), one Li atom takes 1 of a neutral base", "what_changes": "the ligand", "here": "CH₃CN"}, {"series": "On LiF(100), one Li atom takes one CH₃CN after another", "what_changes": "their number", "here": 1}], "method": {"slab": "The slab was cut from the crystal, at r²SCAN+rVV10's lattice, as a stoichiometric and nonpolar one whose ending the learned potential PET-MAD chose. Both its sides were relaxed in r²SCAN+rVV10 before its lowest atoms were held. For this record DFT relaxed all but the 60 held atoms of the slab's 150 (Li₇₅F₇₅), in a periodic cell of 11.58 by 11.58 Å at 118° (1.18 nm²) that is 27.5 Å high.", "dft": "Plane-wave PAW DFT in our DFT code, with a cutoff of 570 eV (around which the plane waves fade out), the Γ point alone, Gaussian smearing of 0.02 eV and a dipole correction. Each gas is one molecule in a box, at the same cutoff. Structures were converged on r²SCAN+rVV10's own forces, to 0.03 eV/Å unless a doubt says otherwise, by our optimiser, in which a learned potential only chooses the next point. Each energy is then a single point with a search for lower electronic states, magnetic ones included. The values in HSE06-D3(BJ), rev-vdW-DF2, RPBE and ωB97M-V are such single points on r²SCAN+rVV10's structures, and not those methods' own minima or saddles. RPBE has no dispersion term, so can put a state that dispersion binds, as it does a large adsorbed molecule, far too high.", "search": "Each changed surface was searched with the potential PET-MAD-S 1.6, learned from r²SCAN without spin, with D3(BJ) added, in 144 to 480 relaxations from random starts, short hot dynamics, ligands placed anew and hops of anions. Only forms in which every ligand is whole and bonded to the reacting atom, and no other metal atom has moved by over 1.6 Å, were counted. Those counts include a deeper search, from new starts and with more moves of anions, for the surface without its Li atom and 1 F. The vacancy was also searched without the limit on moves, which gained 0.1 eV at most. Molecules' shapes and spins were searched with the learned potential OrbMol-v2. DFT relaxed the lowest one or few of each, and its own lowest is given. A lower form may exist.", "crystal": "The bulk crystal is LiF in the space group Fm-3m, relaxed in r²SCAN+rVV10, with a 9×9×9 mesh of k-points."}, "known_errors": ["This sort of step hasn't been checked against measurements on surfaces.", "A search with twice the effort and another seed led DFT to a form of one of the changed surfaces over 0.1 eV lower in 11 of 46 repeated cases (by up to 1.33 eV). Those repeats were made without any deeper search. On halides, slabs with 1.5 to 2.1 times the atoms changed 12 cases' energies by 0.076 eV on average (2.1% of their mean size), and by at most 0.22. VASP, on the same structures and where it found the same total moments, changed 26 cases' energies by 0.035 eV on average (1.3% of their mean size), and by at most 0.18. A finer k-mesh changed 24 cases' energies by 0.007 eV on average (0.2% of their mean size), and by at most 0.08.", "With two or more ligands on the atom, one search alone can miss a far lower form. ", "Molecules and crystals passed our check of the changes between like cases, against measured or tabulated enthalpies, which include the vibrations that these energies lack. r²SCAN+rVV10's mean errors, with their shares of the enthalpies' mean size, were 0.17 eV (5%) for 19 sublimations of halides, 0.10 eV (9%) for 13 gaseous dimers and adducts, 0.31 eV (33%) for 9 gas reactions that each exchange two to four F for Cl (half of it from InF₃ alone) and 0.33 eV (35%) for 4 reactions that form gaseous acetylacetonates. In the first two groups its values mostly lie above the enthalpies. On r²SCAN+rVV10's structures the four shares were 4, 8, 50 and 52% in HSE06-D3(BJ); 11, 10, 39 and 46% in rev-vdW-DF2; 43, 42, 41 and 53% in RPBE; 4, 5, 35 and 24% in ωB97M-V.", "Energies are electronic ones, extrapolated to no smearing, with no zero-point, thermal or entropy terms and no spin–orbit coupling. They hold for this slab and coverage, and the slab's size wasn't varied for this case.", "These are differences between minima. No barrier was calculated, nor any decomposition of the ligands, and each gas is the one written molecule, though some would condense or form larger ones."], "values": [{"quantity": "energy to take up the last ligand", "definition": "[the starting surface] + CH₃CN → [the surface with 1 CH₃CN on its Li atom]", "eV": {"r²SCAN+rVV10": -0.34, "HSE06-D3(BJ)": -0.41, "rev-vdW-DF2": -0.26, "RPBE": 0.12, "ωB97M-V": -0.32}, "agreement": "The 4 methods with dispersion agree on the sign, and span 0.15 eV, or 44% of r²SCAN+rVV10's value. RPBE, without dispersion, has the opposite sign to r²SCAN+rVV10."}, {"quantity": "energy for the atom to leave with its ligands", "definition": "[the surface with 1 CH₃CN on its Li atom] → [the surface without its Li atom and 1 F] + LiF(CH₃CN)", "eV": {"r²SCAN+rVV10": 3.7, "HSE06-D3(BJ)": 3.76, "rev-vdW-DF2": 3.22, "RPBE": 2.32, "ωB97M-V": 3.56}, "agreement": "The 4 methods with dispersion agree on the sign, and span 0.54 eV, or 15% of r²SCAN+rVV10's value. RPBE, without dispersion, has the same sign as r²SCAN+rVV10."}, {"quantity": "energy for the atom to leave as its plain halide", "definition": "[the starting surface] → [the surface without its Li atom and 1 F] + LiF", "eV": {"r²SCAN+rVV10": 4.18, "HSE06-D3(BJ)": 4.22, "rev-vdW-DF2": 3.79, "RPBE": 3.25, "ωB97M-V": 4.07}, "agreement": "The 4 methods with dispersion agree on the sign, and span 0.43 eV, or 10% of r²SCAN+rVV10's value. RPBE, without dispersion, has the same sign as r²SCAN+rVV10."}, {"quantity": "energy of the whole removal from this site", "definition": "[the starting surface] + CH₃CN → [the surface without its Li atom and 1 F] + LiF(CH₃CN)", "eV": {"r²SCAN+rVV10": 3.35, "HSE06-D3(BJ)": 3.36, "rev-vdW-DF2": 2.96, "RPBE": 2.44, "ωB97M-V": 3.24}, "agreement": "The 4 methods with dispersion agree on the sign, and span 0.40 eV, or 12% of r²SCAN+rVV10's value. RPBE, without dispersion, has the same sign as r²SCAN+rVV10."}, {"quantity": "energy of the whole removal from the bulk crystal", "definition": "[one Li atom's share of the bulk crystal] + CH₃CN → LiF(CH₃CN)", "eV": {"r²SCAN+rVV10": 2.19, "HSE06-D3(BJ)": 2.25, "rev-vdW-DF2": 1.9, "RPBE": 1.53, "ωB97M-V": 2.1}, "agreement": "The 4 methods with dispersion agree on the sign, and span 0.35 eV, or 16% of r²SCAN+rVV10's value. RPBE, without dispersion, has the same sign as r²SCAN+rVV10."}], "states": {"about": "All of these are r²SCAN+rVV10's, unless a key names another method. An atom's number is its place in the cell, and a bonded neighbour is any atom within about 1.3 times the sum of the covalent radii. A slab's gap and edges are those of the whole thin slab at its k-points, surface states and underside included, so they aren't the material's own. Where a molecule has no bound empty level, its LUMO is a state of its box. The dipole is the whole cell's, and is positive where its positive end is on top. Numbers differ from state to state. Positions are those of the reacting atom, its ligands and their bonded neighbours, or of the atoms around a vacancy, with the vacuum along +z.", "each": [{"state": "the starting surface", "formula": "Li₇₅F₇₅", "bonded_neighbours_Å": {"Li52": "F110 1.95, F129 1.99, F124 1.99, F122 1.99, F123 1.99"}, "bonds_that_tie_it_to_the_surface_Å": {"Li52": [1.95, 1.99, 1.99, 1.99, 1.99]}, "bader_charges_e": {"Li52": 0.92}, "gap_eV": {"r²SCAN+rVV10": 7.77, "HSE06-D3(BJ)": 8.75}, "band_edges_from_the_vacuum_eV": {"r²SCAN+rVV10": {"highest_filled": -8.18, "lowest_empty": -0.41}, "HSE06-D3(BJ)": {"highest_filled": -9.27, "lowest_empty": -0.53}}, "dipole_e_Å": -0.02, "positions_Å": "Li52 5.80 5.79 13.93; F110 5.79 5.79 11.98; F122 6.81 7.50 13.99; F123 4.77 4.09 13.99; F124 7.50 4.77 13.99; F129 4.09 6.81 13.99"}, {"state": "the surface with 1 CH₃CN on its Li atom", "formula": "Li₇₅C₂H₃NF₇₅", "other_starts_relaxed_by_dft_lie_higher_by_eV": [0.0, 0.02], "bonded_neighbours_Å": {"Li52": "F129 1.98, F123 1.98, F122 2.04, F124 2.04, F110 2.09, N151 2.43"}, "bonds_that_tie_it_to_the_surface_Å": {"Li52": [1.98, 1.98, 2.04, 2.04, 2.09]}, "ligands'_bonds_to_metal_atoms_Å": ["CH₃CN: N151–Li52 2.43"], "rise_from_its_starting_place_Å": 0.15, "bader_charges_e": {"Li52": 0.92, "N151": -1.3, "sum over the ligands": -0.01}, "gap_eV": {"r²SCAN+rVV10": 7.55, "HSE06-D3(BJ)": 8.41}, "band_edges_from_the_vacuum_eV": {"r²SCAN+rVV10": {"highest_filled": -7.97, "lowest_empty": -0.42}, "HSE06-D3(BJ)": {"highest_filled": -9.0, "lowest_empty": -0.59}}, "dipole_e_Å": 0.12, "positions_Å": "Li52 5.75 5.78 14.08; F110 5.80 5.79 11.99; F122 6.84 7.51 13.99; F123 4.77 4.07 13.97; F124 7.52 4.77 13.99; F129 4.08 6.83 13.96; N151 5.73 5.78 16.51; C152 6.84 6.07 16.64; C153 8.23 6.42 16.79; H154 8.86 5.67 16.29; H155 8.50 6.46 17.84; H156 8.42 7.39 16.33"}, {"state": "CH₃CN", "formula": "C₂H₃N", "bader_charges_e": {"N1": -1.26}}, {"state": "the surface without its Li atom and 1 F", "formula": "Li₇₄F₇₄", "other_starts_relaxed_by_dft_lie_higher_by_eV": [0.29, 0.37], "bonded_neighbours_Å": {"F109": "Li59 1.89, Li22 1.92, Li50 1.93, Li53 1.93, Li51 1.97", "F123": "Li46 1.85, Li73 1.90, Li52 1.90, Li51 1.93", "F121": "Li57 1.85, Li74 1.89, Li73 1.93, Li50 1.95", "F122": "Li61 1.85, Li55 1.89, Li52 1.93, Li53 1.96", "Li59": "F92 1.85, F109 1.89, F112 1.97, F111 1.97, F113 2.01", "Li57": "F130 1.83, F121 1.85, F111 1.93, F126 1.95", "Li61": "F129 1.83, F122 1.85, F112 1.93, F127 1.94", "Li60": "F132 1.81, F127 1.90, F126 1.90, F113 1.91"}, "gap_eV": {"r²SCAN+rVV10": 7.39, "HSE06-D3(BJ)": 8.46}, "dipole_e_Å": -0.04, "positions_Å": "Li57 5.30 8.70 13.92; Li59 4.14 6.78 11.80; Li60 2.19 7.95 13.91; Li61 3.00 4.86 13.92; F109 5.76 5.81 11.91; F121 6.83 7.66 14.01; F122 4.63 3.99 14.01; F123 7.63 4.69 14.00"}, {"state": "LiF(CH₃CN)", "formula": "LiC₂H₃NF", "bonded_neighbours_Å": {"Li1": "F2 1.60, N3 2.02"}, "bader_charges_e": {"Li1": 0.91, "F2": -0.93, "N3": -1.37}, "homo_lumo_gap_eV": {"r²SCAN+rVV10": 3.97, "HSE06-D3(BJ)": 5.45}, "positions_Å": "Li1 6.90 9.85 9.74; F2 6.05 10.88 10.63; N3 7.93 8.53 8.61; C4 8.51 7.77 7.96; C5 9.23 6.82 7.15; H6 9.76 7.35 6.35; H7 9.95 6.28 7.76; H8 8.53 6.11 6.71"}, {"state": "LiF", "formula": "LiF", "bonded_neighbours_Å": {"Li1": "F2 1.57"}, "bader_charges_e": {"Li1": 0.93, "F2": -0.93}}]}, "run_times": ["r²SCAN+rVV10 relaxation in our DFT code, with the learned potential PET-MAD choosing the steps, 10 runs (148 to 156 atoms): 31 to 548 s each on 16 vCPUs (AMD EPYC, Intel Xeon).", "r²SCAN+rVV10 single point in our DFT code, with a search for lower electronic states, 10 runs (148 to 156 atoms): 37 to 104 s each on 16 vCPUs (AMD EPYC, Intel Xeon 6975P-C).", "search for low forms with the learned potential PET-MAD and D3(BJ), 5 runs (148 to 156 atoms): 1,393 to 4,570 s each on 16 vCPUs (AMD EPYC).", "search for low forms with the learned potential PET-MAD and D3(BJ) (150 atoms): 2,398 s on 32 vCPUs (AMD EPYC).", "rev-vdW-DF2 single point in our DFT code, with a search for lower electronic states, 4 runs (148 to 156 atoms): 28 to 69 s each on 16 vCPUs (AMD EPYC, Intel Xeon 6975P-C).", "RPBE single point in our DFT code, with a search for lower electronic states, 4 runs (148 to 156 atoms): 17 to 63 s each on 16 vCPUs (AMD EPYC, Intel Xeon).", "HSE06-D3(BJ) single point in our DFT code, with a search for lower electronic states, 3 runs (148 to 150 atoms): 11 to 21 s each on one H200.", "ωB97M-V single point in our DFT code, with a search for lower electronic states, 3 runs (148 to 150 atoms): 18 to 25 s each on one H200.", "HSE06-D3(BJ) single point in our DFT code, with a search for lower electronic states (156 atoms): 16 s on one H100.", "ωB97M-V single point in our DFT code, with a search for lower electronic states (156 atoms): 25 s on one H100.", "search for a molecule's low forms with the learned potential OrbMol-v2, 3 runs (2 to 8 atoms): 13 to 21 s each on 8 vCPUs (AMD EPYC).", "r²SCAN+rVV10 relaxation of a molecule in our DFT code, with the learned potential OrbMol-v2 choosing the steps, 3 runs (2 to 8 atoms): 14 to 30 s each on 16 vCPUs (AMD EPYC, Intel Xeon).", "r²SCAN+rVV10 single point of a molecule in our DFT code, with a search for lower electronic states, 3 runs (2 to 8 atoms): 37 to 212 s each on 8 vCPUs (AMD EPYC, Intel Xeon).", "rev-vdW-DF2 single point of a molecule in our DFT code, with a search for lower electronic states, 3 runs (2 to 8 atoms): 20 to 123 s each on 8 vCPUs (AMD EPYC, Intel Xeon).", "RPBE single point of a molecule in our DFT code, with a search for lower electronic states, 3 runs (2 to 8 atoms): 9 to 50 s each on 8 vCPUs (AMD EPYC, Intel Xeon).", "HSE06-D3(BJ) single point of a molecule in our DFT code, with a search for lower electronic states, 3 runs (2 to 8 atoms): 18 to 95 s each on 8 vCPUs (AMD EPYC, Intel Xeon).", "a run of our DFT code that needed more memory, 2 runs (6 to 8 atoms): 82 to 226 s each on 8 vCPUs (Intel Xeon).", "ωB97M-V single point of a molecule in our DFT code, with a search for lower electronic states (6 atoms): 77 s on 16 vCPUs (AMD EPYC).", "ωB97M-V single point of a molecule in our DFT code, with a search for lower electronic states (8 atoms): 16 s on one H100.", "ωB97M-V single point of a molecule in our DFT code, with a search for lower electronic states (2 atoms): 49 s on 8 vCPUs (AMD EPYC).", "r²SCAN+rVV10 single point of the bulk crystal in our DFT code, with a search for lower electronic states (2 atoms): 3 s on 16 vCPUs (AMD EPYC).", "rev-vdW-DF2 single point of the bulk crystal in our DFT code, with a search for lower electronic states (2 atoms): 4 s on 16 vCPUs (AMD EPYC).", "RPBE single point of the bulk crystal in our DFT code, with a search for lower electronic states (2 atoms): 3 s on 16 vCPUs (AMD EPYC).", "HSE06-D3(BJ) single point of the bulk crystal in our DFT code, with a search for lower electronic states (2 atoms): 16 s on 16 vCPUs (AMD EPYC).", "ωB97M-V single point of the bulk crystal in our DFT code, with a search for lower electronic states (2 atoms): 17 s on one H200."]}